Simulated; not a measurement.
{"formula": "Ag2MgGaTe4", "space_group": "I-4", "property": "plasma frequency and Fermi velocity", "method": {"name": "r²SCAN+rVV10", "program": "The DFT code and BoltzTraP2 26.3.1", "known_error": "In our tests on 28 metals, its plasma frequencies missed the measured ones by 13% in the median and were mostly too high, most of all in the magnets Fe and FeSn, at 1.7 and 2.6 times the measured."}, "notes": ["BoltzTraP2 interpolated the bands from 130 irreducible k-points. The sums over the Fermi surface are at 300 K, without spin–orbit coupling. The plasma frequency is Drude's, unscreened. All electrons are taken to have one mean free path λ, which isn't calculated. Correlations that make electrons heavier are left out."], "structure": {"cell": {"a": 6.318, "c": 12.472}, "sites": [["Ag", "2a", 0, 0, 0], ["Ag", "2c", 0, 0.5, 0.25], ["Mg", "2b", 0, 0, 0.5], ["Ga", "2d", 0, 0.5, 0.75], ["Te", "8g", 0.2382, 0.2564, 0.8705]], "relaxed_in": "r²SCAN+rVV10", "starting_structure": "a calculated one from the Alexandria database"}, "values": {"plasma_frequency_eV": 2.33, "rms_fermi_velocity_1e5_m_per_s": 3.05, "resistivity_times_mean_free_path_1e-16_ohm_m2": 30.1, "lowest_plasma_frequency_eV": 2.29, "highest_plasma_frequency_eV": 2.39, "resistivity_times_mean_free_path_along_best_axis_1e-16_ohm_m2": 29.5, "resistivity_times_mean_free_path_along_worst_axis_1e-16_ohm_m2": 31.6}, "ground_state": {"method": "r²SCAN+rVV10", "program": "dft", "energy_above_hull_meV_per_atom": 78, "magnetic_order": "none"}, "notes_on_the_results": {"notes": ["The plasma frequency is 2.29 eV in the ab plane and 2.39 along c, with a root mean square of 2.33. On their own k-mesh, these sums have 0.69 states per eV and atom at the Fermi level.", "The resistivity times λ is 29.5 × 10⁻¹⁶ Ω m² in the ab plane and 31.6 along c, with a harmonic mean of 30.1."]}, "run_times": {"this_property": ["r²SCAN+rVV10 single point with band energies, 3 runs (8 atoms, 200 k-points): from 9 s (bands at 49 k-points) to 32 s (bands at 320 k-points) on 16 vCPUs (AMD EPYC), summing to 56 s.", "BoltzTraP2, band interpolation and Boltzmann transport, 2 runs (8 atoms, 3 bands): 3 s (49 irreducible k-points) and 3 s (130 irreducible k-points) on 4 vCPUs (AMD EPYC).", "Together these used 15 vCPU-minutes."]}}